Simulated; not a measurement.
{"formula": "Ta2CS2", "space_group": "P-3m1", "property": "phonon spectrum", "method": {"name": "harmonic phonons by finite displacements in r²SCAN+rVV10", "program": "The DFT code for the forces and phonopy 4.13 for the interpolation, with our own scripts for the force constants and sums", "known_error": "In our tests on crystals that r²SCAN makes metals without moments, the entropy at 298 K was typically 2% from the measured one and at worst 13% too low (13 crystals), the highest optical frequency at Γ, without any longitudinal shift, typically 4% and at worst 14% (14), and the zone's boundary wasn't tested."}, "notes": ["The force constants are from frozen waves at 8 distinct wavevectors, on a superlattice that is at least 13 Å across. The softest waves were calculated again with more k-points.", "The electrons are smeared by 0.15 eV, which weakens any anomaly that comes from the Fermi surface.", "The sums over the modes are given whether or not the crystal survives to each temperature, and leave out anharmonicity, thermal expansion and the electrons' part.", "The k-points can move a metal's low modes far: in our tests a denser mesh raised one by half in one metal, and made a large imaginary one real in another.", "An instability that the Fermi surface causes between the calculated wavevectors could be missed, as could a weak one to a uniform strain.", "The Debye temperature is that of a Debye spectrum with the same mean frequency, and can lie far from the usual one, which rests on the sound waves.", "The dispersion's lines are in the reciprocal axes of the conventional cell, and run from Γ up to the wave that doubles the primitive cell. A point with * is interpolated, which is least sure for the lowest branches, and can make a real mode imaginary.", "The values leave out spin–orbit coupling."], "values": {"has_imaginary_modes": false, "highest_frequency_cm-1": 631, "optical_frequencies_at_gamma_cm-1": [111, 111, 184, 239, 239, 253, 253, 374, 392, 596, 600, 600], "frequencies_at_zone_boundary_cm-1": {"A": [17, 17, 34, 110, 110, 179, 236, 236, 254, 254, 382, 382, 597, 599, 599], "M": [102, 105, 142, 145, 146, 152, 272, 285, 336, 339, 353, 355, 595, 612, 631], "L": [102, 102, 143, 145, 145, 151, 274, 282, 335, 340, 351, 357, 595, 611, 630]}, "dispersion_cm-1": {"(ζ, 0, 0)": {"ζ = 0": [0, 0, 0, 111, 111, 184, 239, 239, 253, 253, 374, 392, 596, 600, 600], "ζ = 1/8*": [33, 42, 79, 115, 126, 178, 246, 259, 261, 269, 372, 384, 591, 609, 613], "ζ = 1/4": [81, 86, 125, 127, 148, 171, 262, 271, 296, 300, 364, 369, 586, 624, 626], "ζ = 3/8*": [103, 108, 137, 140, 150, 161, 272, 279, 325, 327, 357, 359, 591, 620, 630], "ζ = 1/2": [102, 105, 142, 145, 146, 152, 272, 285, 336, 339, 353, 355, 595, 612, 631]}, "(ζ, ζ, 0)": {"ζ = 0": [0, 0, 0, 111, 111, 184, 239, 239, 253, 253, 374, 392, 596, 600, 600], "ζ = 1/6*": [90, 99, 119, 142, 156, 166, 271, 276, 304, 304, 361, 364, 586, 616, 631], "ζ = 1/4": [104, 116, 126, 128, 149, 158, 294, 295, 321, 323, 349, 351, 590, 599, 614], "ζ = 1/3*": [109, 116, 116, 123, 141, 141, 315, 315, 315, 317, 344, 344, 591, 591, 592], "ζ = 1/2": [102, 105, 142, 145, 146, 152, 272, 285, 336, 339, 353, 355, 595, 612, 631]}, "(0, 0, ζ)": {"ζ = 0": [0, 0, 0, 111, 111, 184, 239, 239, 253, 253, 374, 392, 596, 600, 600], "ζ = 1/8*": [6, 6, 13, 111, 111, 183, 239, 239, 253, 253, 375, 391, 597, 599, 599], "ζ = 1/4*": [12, 12, 24, 111, 111, 181, 238, 238, 253, 253, 376, 389, 597, 599, 599], "ζ = 3/8*": [15, 15, 32, 110, 110, 179, 237, 237, 254, 254, 379, 386, 597, 599, 599], "ζ = 1/2": [17, 17, 34, 110, 110, 179, 236, 236, 254, 254, 382, 382, 597, 599, 599]}}, "density_of_states": {"bin_width_cm-1": 40, "percent_of_modes": [1, 2, 14, 19, 4, 0, 9, 11, 15, 5, 0, 0, 0, 0, 8, 12]}, "mean_frequency_cm-1": 298, "mean_frequency_by_element_cm-1": {"Ta": 140, "C": 598, "S": 305}, "debye_temperature_of_the_mean_frequency_K": 571, "widest_gap_cm-1": 193, "branch_groups": [{"branches": 6, "range_cm-1": [0, 184], "kinetic_energy_percent": {"Ta": 93}}, {"branches": 6, "range_cm-1": [236, 392], "kinetic_energy_percent": {"S": 93}}, {"branches": 3, "range_cm-1": [585, 631], "kinetic_energy_percent": {"C": 98}}], "zero_point_energy_meV_per_atom": 55.3, "vibrational_free_energy_meV_per_atom": {"50 K": 55, "100 K": 53, "200 K": 41, "298 K": 21, "600 K": -79, "1000 K": -269}, "vibrational_entropy_J_per_K_mol_atoms": {"50 K": 1.8, "100 K": 6.5, "200 K": 16.0, "298 K": 23.5, "600 K": 39.1, "1000 K": 51.4}, "isochoric_heat_capacity_J_per_K_mol_atoms": {"50 K": 4.1, "100 K": 10.0, "200 K": 17.1, "298 K": 20.5, "600 K": 23.6, "1000 K": 24.4}, "isochoric_specific_heat_at_298_K_J_per_g_K": 0.234, "mean_on_site_force_constant_N_per_m": {"Ta": 257, "C": 256, "S": 183}, "rms_displacement_along_one_axis_at_298_K_Å": {"Ta": 0.065, "C": 0.07, "S": 0.071}, "rms_displacement_along_one_axis_at_0_K_Å": {"Ta": 0.028, "C": 0.05, "S": 0.044}, "rms_displacement_by_axis_at_298_K_Å": {"Ta": {"c": 0.069, "perpendicular to c": 0.063}, "C": {"c": 0.076, "perpendicular to c": 0.066}, "S": {"c": 0.071, "perpendicular to c": 0.071}}}, "structure": {"cell": {"a": 3.275, "c": 8.623}, "sites": [["Ta", "2d", "1/3", "2/3", 0.1369], ["C", "1a", 0, 0, 0], ["S", "2d", "1/3", "2/3", 0.6769]], "relaxed_in": "r²SCAN+rVV10", "starting_structure": "a calculated one from the Materials Project"}, "ground_state": {"method": "r²SCAN+rVV10", "program": "dft", "energy_above_hull_meV_per_atom": 14, "magnetic_order": "none"}, "notes_on_the_results": {"notes": ["The zone's boundary is listed only where a wave doubles the cell. The softest mode there has 83% of its kinetic energy on Ta and 14% on S, and moves the atoms mostly perpendicular to c.", "The remaining notes are on the crystal's structure and ground state.", "The crystal lies 14 meV per atom above another structure of this formula, one from our own calculations in space group P3m1."]}, "run_times": {"this_property": ["r²SCAN+rVV10 single point (5 atoms, 1,152 k-points): 15 s on 4 vCPUs (AMD EPYC).", "r²SCAN+rVV10 single point, 43 runs: from 7 s (5 atoms, 3,200 k-points) to 52 s (10 atoms, 1,600 k-points) on 16 vCPUs (AMD EPYC), summing to 22 min.", "phonopy, phonon spectrum and thermal properties from given force constants (5 atoms): 2 s on 4 vCPUs (AMD EPYC).", "phonopy, phonon density of states from given force constants (5 atoms): 2 s on 4 vCPUs (AMD EPYC).", "phonopy, phonon dispersion from given force constants (5 atoms): 1 s on 4 vCPUs (AMD EPYC).", "Together these used 5.8 vCPU-hours."]}}